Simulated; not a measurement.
{"material": "amorphous Co₅₉Ni₂₂Hf₁₉", "nominal_atomic_percent": {"Co": 59.0, "Hf": 19.0, "Ni": 22.0}, "how_its_cells_were_made": "The learned potential PET-OMat-S 1.0 cooled 4 melts of about 100 atoms (starting temperature 1800 to 2000 K) at 14 to 16 K/ps, with its pressure corrected to DFT's, to 45% of their starting temperature, and then to 300 K in a few ps. VASP, in r²SCAN at one k-point, with collinear spin from a ferromagnetic start, then relaxed each glass's atoms and volume at 0 K. So fast a quench leaves more disorder than a real glass has, and the composition may really crystallise or unmix.", "cell": "Number 1 of 4. One cell's values scatter about the glass's.", "atoms_in_the_cell": {"Co": 58, "Hf": 19, "Ni": 22}, "structure": {"method": "A learned potential's quench, relaxed in r²SCAN by VASP.", "cubic_cell_side_angstrom": 10.789, "positions_angstrom": {"Co": [[7.27, 7.58, 9.93], [9.2, 9.37, 5.81], [9.17, 2.78, 6.87], [2.05, 0.52, 3.22], [10.46, 8.71, 8.09], [3.77, 0.57, 7.03], [4.19, 3.0, 7.25], [10.04, 10.78, 10.4], [0.48, 6.67, 0.43], [5.55, 7.93, 5.76], [5.6, 9.97, 7.13], [1.62, 7.25, 2.6], [5.73, 1.11, 5.55], [1.59, 4.27, 4.1], [4.49, 0.68, 2.99], [4.74, 6.16, 9.86], [7.69, 0.27, 7.07], [9.71, 2.26, 0.48], [10.23, 4.54, 0.87], [5.42, 3.76, 9.29], [10.61, 8.04, 4.06], [10.7, 5.6, 2.99], [9.05, 4.14, 9.0], [3.95, 4.23, 0.44], [5.69, 6.22, 4.04], [1.95, 0.1, 5.7], [3.78, 4.46, 3.29], [10.71, 10.57, 4.31], [2.57, 8.04, 0.59], [6.88, 0.47, 2.93], [6.97, 9.84, 5.17], [1.93, 9.15, 4.07], [3.63, 2.09, 9.44], [0.46, 1.96, 5.23], [0.88, 0.98, 1.14], [9.49, 7.24, 1.95], [1.83, 9.96, 7.91], [6.36, 5.23, 0.26], [2.48, 5.89, 10.36], [7.86, 3.6, 0.26], [1.51, 0.7, 9.69], [5.59, 1.32, 8.33], [3.51, 8.71, 6.85], [7.57, 3.99, 4.51], [10.62, 2.36, 9.06], [0.87, 8.81, 6.05], [8.62, 9.75, 8.83], [2.88, 4.34, 8.69], [9.98, 7.07, 6.32], [7.92, 2.61, 2.41], [8.43, 4.94, 2.38], [5.8, 2.49, 3.67], [2.92, 2.6, 2.17], [6.04, 4.45, 2.42], [8.66, 6.0, 0.03], [8.84, 5.16, 6.78], [3.13, 0.58, 0.93], [9.7, 8.19, 10.31]], "Hf": [[0.33, 9.38, 1.74], [1.62, 3.16, 10.73], [3.29, 7.06, 4.74], [8.08, 1.71, 9.16], [5.76, 8.76, 3.17], [3.99, 10.21, 9.55], [0.07, 2.71, 2.79], [4.25, 6.47, 1.73], [10.43, 0.5, 7.26], [4.67, 5.87, 7.39], [8.55, 1.38, 4.74], [6.73, 3.27, 6.95], [7.64, 7.88, 7.33], [0.59, 3.97, 6.95], [7.92, 9.27, 0.96], [5.46, 2.22, 0.78], [1.5, 6.8, 7.79], [3.22, 2.28, 4.91], [8.26, 6.87, 4.3]], "Ni": [[0.44, 4.97, 9.38], [9.9, 4.17, 4.77], [5.41, 8.14, 8.56], [4.19, 10.02, 4.89], [9.38, 0.55, 2.21], [9.5, 6.51, 8.65], [1.12, 9.06, 9.95], [5.28, 8.27, 0.26], [6.77, 5.78, 6.07], [2.81, 4.81, 6.09], [6.53, 10.25, 9.61], [1.94, 1.9, 7.62], [0.92, 6.17, 5.17], [7.64, 0.94, 0.65], [5.09, 4.23, 5.23], [5.47, 10.45, 1.07], [1.87, 4.91, 1.81], [3.44, 9.3, 2.3], [3.18, 7.86, 9.12], [6.97, 6.9, 1.82], [8.63, 9.36, 3.43], [7.08, 5.48, 8.63]]}}, "density": {"method": "The volume that VASP's r²SCAN gave after the learned potential's quench.", "known_error": "Against 31 measured amorphous metals it was 3% high on average, and its root-mean-square error in a change was 9%.", "g_per_cm3": 10.7}}